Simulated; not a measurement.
{"formula": "SrCa2(PO4)2", "space_group": "R-3m", "property": "relaxed structure and formation energy", "method": {"name": "r²SCAN", "program": "dft", "known_error": "On oxides and halides in our tests, it missed measured formation enthalpies by 0.07 eV per atom and volumes by 1% on average. Its competing phases and elements may have used any of our builds. Put on one zero, their energies agreed within 0.13 meV per atom in nine of ten, but about one magnetic run in fifty ended in another state."}, "notes": ["A learned potential took the relaxation's first steps, and DFT finished it. No distortion of lower symmetry was looked for, except any that an order of spins or orbitals brings, so the crystal may be unstable against one.", "The hull is built from a list of measured and predicted phases of these elements, in the same method. Most of those were relaxed by a learned potential and then loosely by DFT, which in a few left the potential's cell as it was.", "A label such as O1 counts that element's sites, in the structure's order.", "The formation energy is relative to fcc Sr (ferromagnetic in r²SCAN, unlike the real metal; the moments lower that metal by about 8 meV per Sr atom), fcc Ca, black P (measured enthalpies usually start from red P or else from white P, which lies higher) and O₂ molecules.", "Our list of phases has no other structure of this formula, so none was compared.", "The gap in r²SCAN is typically 20 to 30% too narrow, by our tests."], "structure": {"cell": {"a": 5.281, "c": 19.035}, "sites": [["Sr", "3a", 0, 0, 0], ["Ca", "6c", 0, 0, 0.2051], ["P", "6c", 0, 0, 0.408], ["O", "6c", 0, 0, 0.3272], ["O", "18h", 0.1587, 0.8413, 0.5643]], "relaxed_in": "r²SCAN", "before_relaxation": {"source": "a calculated one, made by putting other elements into a structure from the Materials Project or the Crystallography Open Database and relaxing it with the learned potential PET-OMat", "space_group": "R-3m", "cell": {"a": 5.362, "c": 19.188}, "sites": [["Sr", "3a", 0, 0, 0], ["Ca", "6c", 0, 0, 0.2059], ["P", "6c", 0, 0, 0.4075], ["O", "6c", 0, 0, 0.3268], ["O", "18h", 0.158, 0.842, 0.5649]]}}, "values": {"formation_energy_eV_per_atom": -3.125, "energy_above_hull_meV_per_atom": 21, "cohesive_energy_eV_per_atom": 5.85, "band_gap_eV": 6.13, "gap_is_direct": true, "least_direct_gap_eV": 6.13, "density_g_per_cm3": 3.88, "volume_Å3_per_atom": 11.79, "magnetic_order": "none", "dimensions_of_bonding": 3, "is_polar": false, "nearest_neighbours_Å": {"P–O": 1.54, "Ca–O": 2.32, "Sr–O": 2.52}, "neighbours": {"Sr": "12 O (6 at 2.52 and 6 at 3.05 Å)", "Ca": "10 O (1 at 2.32, 3 at 2.53 and 6 at 2.69 Å)", "P": "4 O at 1.54 Å", "O1": "1 P at 1.54 Å, 1 Ca at 2.32 Å and 3 Sr at 3.05 Å", "O2": "1 P at 1.54 Å, 1 Sr at 2.52 Å and 3 Ca (1 at 2.53 and 2 at 2.69 Å)"}, "shortest_distances_of_other_pairs_Å": {"Sr–P": 3.36, "Ca–Ca": 3.38, "Sr–Ca": 3.9}, "lowest_mixture_of_other_formulas": [{"formula": "Ca3(PO4)2", "space_group": "R3", "share_of_atoms": 0.667, "formation_energy_eV_per_atom": -3.138, "structure_is_from": "the Materials Project"}, {"formula": "Sr3(PO4)2", "space_group": "R-3m", "share_of_atoms": 0.333, "formation_energy_eV_per_atom": -3.162, "structure_is_from": "the Materials Project"}], "energy_above_that_mixture_meV_per_atom": 21}, "notes_on_the_results": {"notes": ["Through its 12 O, Sr shares faces with 8 Ca, and edges with 6 Sr and 6 P. Through its 10 O, Ca shares faces with 4 Sr and 3 Ca, edges with 3 P, and corners with 6 Ca and 4 P. Through its 4 O, P shares edges with 3 Sr and 3 Ca, and corners with 4 Ca.", "No moments survive from a start with parallel spins.", "The band gap is direct, at the zone-boundary point k = (0, 0, 1.5). Here k is in the reciprocal axes of the conventional cell."]}, "run_times": {"relaxation_and_ground_state": ["The learned potential PET-MAD, first guess at the structure, which DFT may not use (13 atoms): 10 s on 4 vCPUs (Intel Xeon).", "r²SCAN single point, 2 runs (13 atoms): 8 s (108 k-points, spin-polarised) and 10 s (245 k-points) on 4 vCPUs.", "r²SCAN relaxation (13 atoms, 108 k-points, 6 steps): 9 s on 4 vCPUs (Intel Xeon Platinum 8488C).", "r²SCAN single point with band energies, 2 runs (13 atoms, 108 k-points): 7 s (bands at 51 k-points) and 7 s (bands at 16 k-points) on 4 vCPUs (AMD EPYC).", "Together these used 3.4 vCPU-minutes."]}}